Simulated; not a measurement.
{"formula": "K2Se2", "space_group": "P-62m", "property": "Seebeck coefficient against doping and temperature", "of": {"carriers": "electrons"}, "method": {"name": "Boltzmann equation at a constant relaxation time, on HSE06's bands with spin–orbit coupling, as our own script fitted them to its levels and r²SCAN's", "program": "The DFT code and BoltzTraP2 26.3.1", "known_error": "In our tests on 16 doped crystals with gaps under 1 eV in r²SCAN, it missed 66 measured coefficients by 20 μV/K in the median, and nine in ten by under 70."}, "notes": ["BoltzTraP2 interpolated the bands from 185 k-points that symmetry leaves distinct, and misses further points near the edges by about 1 meV.", "Each mass is that of one parabolic band with as many electrons and the same conductivity or Seebeck coefficient.", "While one sign of carrier conducts, the coefficient depends on how the relaxation time changes with energy, and not on its length. The second set of values has scattering in proportion to the density of states, which in doped crystals missed measurements by more, nearly always falling short, and sometimes had the wrong sign.", "Doping only moves the Fermi level in the static crystal's bands, which is crude at 10²¹ per cm³. Phonon drag and polarons are left out, and whether the crystal can be so doped or so heated isn't calculated."], "caution": "Some of these results are doubtful; see the notes after them.", "values": {"net_doping_per_cm3": [1e+18, 1e+19, 1e+20, 1e+21], "seebeck_coefficient_microvolt_per_K": {"300 K": [-484, -291, -131, -64], "600 K": [-610, -414, -232, -99], "900 K": [-682, -484, -292, -123]}, "seebeck_coefficient_with_scattering_by_density_of_states_microvolt_per_K": {"300 K": [-418, -226, -71, -38], "600 K": [-520, -324, -147, -84], "900 K": [-599, -402, -218, -119]}, "seebeck_coefficient_by_axis_microvolt_per_K": {"a": {"300 K": [-458, -263, -90, -5], "600 K": [-536, -338, -148, -5], "900 K": [-582, -385, -190, -19]}, "c": {"300 K": [-487, -294, -134, -65], "600 K": [-615, -419, -237, -101], "900 K": [-686, -488, -296, -125]}}, "conductivity_over_relaxation_time_1e18_per_ohm_m_s": {"300 K": [0.078, 0.78, 7.6, 68], "600 K": [0.074, 0.74, 7.2, 67], "900 K": [0.071, 0.7, 7.0, 66]}, "conductivity_over_relaxation_time_by_axis_1e18_per_ohm_m_s": {"a": {"300 K": [0.011, 0.11, 0.87, 1.7], "600 K": [0.0073, 0.071, 0.59, 1.6], "900 K": [0.0046, 0.045, 0.39, 1.4]}, "c": {"300 K": [0.21, 2.1, 21, 200], "600 K": [0.21, 2.1, 21, 200], "900 K": [0.2, 2.0, 20, 190]}}, "undoped_seebeck_coefficient_microvolt_per_K": {"900 K": -710}, "undoped_seebeck_coefficient_with_scattering_by_density_of_states_microvolt_per_K": {"900 K": -809}, "undoped_seebeck_coefficient_by_axis_microvolt_per_K": {"a": {"900 K": 189}, "c": {"900 K": -794}}, "undoped_conductivity_over_relaxation_time_1e18_per_ohm_m_s": {"900 K": 0.001}, "undoped_conductivity_over_relaxation_time_by_axis_1e18_per_ohm_m_s": {"a": {"900 K": 0.00013}, "c": {"900 K": 0.0028}}, "undoped_carriers_of_each_sign_per_cm3": {"900 K": 1.2e+16}, "fermi_level_above_the_conduction_band_bottom_eV": {"300 K": [-0.08, -0.01, 0.08, 0.26], "600 K": [-0.22, -0.1, 0.04, 0.25], "900 K": [-0.39, -0.21, -0.02, 0.24]}, "conductivity_mass_in_electron_masses": {"300 K": [0.36, 0.36, 0.37, 0.42], "600 K": [0.38, 0.38, 0.39, 0.42], "900 K": [0.4, 0.4, 0.4, 0.43]}, "seebeck_mass_in_electron_masses": {"300 K": [0.93, 0.95, 1.1, 2.2], "600 K": [1.2, 1.2, 1.4, 1.8], "900 K": [1.4, 1.4, 1.5, 1.6]}, "highest_power_factor_over_relaxation_time_1e10_W_per_m_K2_s": {"300 K": 28, "600 K": 68, "900 K": 100}, "doping_at_that_power_factor_per_cm3": {"300 K": 9e+20, "600 K": 8e+20, "900 K": 7e+20}, "seebeck_coefficient_at_that_power_factor_microvolt_per_K": {"300 K": -66, "600 K": -115, "900 K": -148}, "with_a_coefficient_of_at_least_100_microvolt_per_K": {"highest_power_factor_over_relaxation_time_1e10_W_per_m_K2_s": {"300 K": 15}, "doping_at_that_power_factor_per_cm3": {"300 K": 2e+20}, "seebeck_coefficient_at_that_power_factor_microvolt_per_K": {"300 K": -100}}, "gap_of_these_bands_eV": 1.54}, "structure": {"cell": {"a": 8.842, "c": 5.995}, "sites": [["K", "3f", 0.3146, 0, 0], ["K", "3g", 0.6489, 0, 0.5], ["Se", "2e", 0, 0, 0.2994], ["Se", "4h", "1/3", "2/3", 0.2019]], "relaxed_in": "r²SCAN+rVV10", "starting_structure": "a calculated one from the Materials Project"}, "ground_state": {"method": "r²SCAN+rVV10", "program": "dft", "energy_above_hull_meV_per_atom": 0, "magnetic_order": "none"}, "notes_on_the_results": {"notes": ["The bands are r²SCAN's, corrected by a fit to HSE06's own levels at 34 k-points. Near the edges the fit misses a point that is left out of it by about 1 meV, on average.", "The bands have a gap of 1.54 eV, against a gap of 0.92 eV in r²SCAN with spin–orbit coupling.", "Within 0.3 eV of their bottom, the conduction bands have minima at A (one valley), at A (one valley, 0.21 eV higher), at H (2 valleys, in one spin–orbit branch, 0.22 eV higher) and at L (one valley, 0.26 eV higher). Valleys with a barrier of under 15 meV between them count as one. Where the coupling parts the spins, a valley that is named for a point may lie beside it.", "The undoped values hang on the gap, and the coefficient above all on the assumption that electrons and holes have the same relaxation time. At 900 K they hold only for a perfect crystal, since a real one's defects can outnumber so few carriers. At 300 and 600 K the gap is too wide for the sums to give them.", "The values without an axis are for grains of all orientations side by side. It can conduct under 5% as well in the plane of a and b as it does at best, so the coefficient there is of little use.", "The highest power factor is sought among the dopings of 10¹⁷ to 10²¹ per cm³ that give the coefficient the carriers' own sign, and leave the Fermi level within 0.5 eV of the gap. At 300 K its coefficient is under 100 μV/K in size, so the carriers' own conduction of heat would leave a poor thermoelectric.", "The remaining notes are on the crystal's structure and ground state.", "At its size, the gap in r²SCAN+rVV10 is typically 20 to 40% too narrow, by our tests, and can be under half the real one."]}, "run_times": {"this_property": ["r²SCAN single point, 2 runs (12 atoms): 17 s (36 k-points) and 29 s (175 k-points) on 4 vCPUs (AMD EPYC).", "r²SCAN single point with band energies (12 atoms, 36 k-points, bands at 45 k-points): 12 s on 16 vCPUs (AMD EPYC).", "r²SCAN single point with band energies, 2 runs (12 atoms, 36 k-points): 18 s (bands at 6 k-points) and 22 s (bands at 12 k-points) on 4 vCPUs (AMD EPYC).", "r²SCAN+SOC single point with band energies, 5 runs (12 atoms, 36 k-points): from 16 s (bands at 4 k-points) to 71 s (bands at 97 k-points) on 16 vCPUs (AMD EPYC), summing to 3.2 min.", "Gaussian-process model of a hybrid's correction to the bands, 3 runs: 2 s each on 4 vCPUs (Intel Xeon), summing to 6 s.", "HSE06+SOC single point with band energies, 3 runs (12 atoms, 12 k-points, light settings): from 2.4 min (bands at 9 k-points) to 3.6 min (bands at 12 k-points) on 32 vCPUs (AMD EPYC), summing to 8.8 min.", "BoltzTraP2, band interpolation and Boltzmann transport (12 atoms, 18 bands, 185 irreducible k-points): 4 s on 4 vCPUs (Intel Xeon).", "BoltzTraP2, band interpolation and search for valleys (12 atoms, 18 bands, 185 irreducible k-points): 3 s on 4 vCPUs (Intel Xeon).", "Together these used 5.7 vCPU-hours."]}}